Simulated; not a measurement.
{"step": "Mo(CH2CHCH2)Cp(CO)2* + O* → Mo(CH2CHCH2)Cp(CO)* + CO2*", "covered_by": "O*, 18 in the cell, or 10.8 a nm²", "abbreviations": {"Cp": "cyclopentadienyl, C5H5"}, "face": "Mo(321)", "about": "Part of a network of reactions for the thermal atomic layer deposition of Mo on itself. The slab was cut from the crystal at rev-vdW-DF2's lattice (a = 3.149 Å), and is 8.2 Å thick, with its lowest 45% of atoms held. It has narrow (110) terraces, between close-packed steps. In rev-vdW-DF2's tests of this slab with Cl, CO and an adatom, a finer k-mesh than the energies' moved an energy of adsorption by up to 0.02 eV (0.9%), a wider cell (where the site was the same) by 0.010 eV (0.5%), and more held layers by 0.007 eV (0.4%), where the percentages are of those energies' mean size.", "method": "Plane-wave PAW DFT in our DFT code. rev-vdW-DF2 made the structures and vibrations, from starts that learned potentials proposed, and r²SCAN+rVV10, optB88-vdW and RPBE are single points on those structures. optB88-vdW is close kin to rev-vdW-DF2, so their agreement shows little. RPBE has no dispersion, so it binds large fragments too weakly, to the slab and to each other. A star marks what is adsorbed. Energies are electronic, with no zero-point energy unless they say so. PET-MAD ran with D3 dispersion. The slab is Mo99, with its lowest 45 atoms held, in a cell of 1.67 nm² by 27.5 Å, with a dipole correction. Its k-mesh is 2×2 shifted for structures and 2×2 shifted for energies, which are extrapolated from a Gaussian smearing of 0.2 eV. Each energy had a search for lower electronic states. rev-vdW-DF2's also tested for a magnet, and the other methods have spin only where it found one. In a bond or a structure the slab's atoms are marked (s) and the layer's (l), and z is from the slab's highest atom under the layer alone. Atoms count as bonded within 1.22 times the sum of their covalent radii plus 0.1 Å, and hollows of different stacking aren't told apart. Wavenumbers are with the slab held still, so by the reduced mass the stretch of a bond to one of its atoms is too low, by up to about half where that atom is much the lighter. The layer is held still too, so the stretch of a heavy atom's bond to one of its light atoms can be several times too low. The layer's copies are spectators, and whatever the equation names is added to them. Every structure has that same count, which stay whole on the slab but are arranged anew, and its energy is taken against the layer alone, as its own search arranged it, which needn't be the lowest way. What is added can squeeze the spectators into the rest of a small cell, which can cost more than on a wide face at this coverage. Only a metal atom that is added, bare or in a complex, may bond to spectators, and not if one of its ligands is their like. Any other bond to one counts as another species, and so as another step. Whether such a layer would form, or last at a process's temperature, isn't tested here. Each reactant and product is at its lowest found, in a cell of its own with the whole layer. But Mo(CH2CHCH2)Cp(CO)2* was sought by landing the free molecule, so a lower form may lie behind a barrier. A path may pass through such a form, and the values still count from the given one.", "the_layer_alone_in_rev-vdW-DF2": {"copies_by_their_bonds": {"O to 3 Mo": 18}}, "search": "The learned potential PET-MAD began 36 scans and 80 guesses with the bonds half made, tried tops in 64 further arrangements of the spectators, and refined the lowest. A further search put DFT's top on the clean face among the spectators. Another search began from a low pose of Mo(CH2CHCH2)Cp(CO)2* that DFT had relaxed. DFT tried only the lowest few paths, and a lower one may exist. Moves between sites, of the spectators too, are taken to be faster than the step.", "known_errors": ["Against 15 barriers of small molecules on Ru, Rh, Ir and NiAl, derived from measurements (three are those of functionals that match molecular beams, one of them RPBE), the mean absolute error was 0.41 eV (46% of the mean size) in rev-vdW-DF2, 0.50 (55%) in r²SCAN+rVV10, 0.35 (39%) in optB88-vdW and 0.16 (18%) in RPBE. On average rev-vdW-DF2 put the 7 from the gas 0.56 eV (77%) too low, the 5 splittings on the surface 0.29 eV (31%) too low and the 3 recombinations 0.28 eV (22%) too high. In rev-vdW-DF2, 29 differences between them of over 0.2 eV (0.87 on average) were 58% off, and 86% had the right sign. So rev-vdW-DF2 missed our pass mark (0.2 eV and 25%, with differences under 50% off and 85% right in sign). RPBE met it. Trends between faces are barely tested. No measured case had a halogen, a precursor or a large ligand, or was on Mo or a silicide.", "In all 26 whole reactions that were checked against tabulated enthalpies (of metal halides, carbonyls and RuO₄), all four methods put the way from the gaseous precursor to the film too far uphill, by a mean 1.6 to 1.9 eV a molecule (47% to 57% of the mean size). Their spread doesn't show this error, and how it's shared among the steps is unknown.", "That check is of clean faces. Among spectators only two values were checked, water's binding among O on Ru and CO's barrier to burning among O on Rh (with 0.44 of a layer, against the measured 0.5), and the mean absolute error was 0.18 eV (20% of the mean size) in rev-vdW-DF2, 0.33 (37%) in r²SCAN+rVV10, 0.18 (21%) in optB88-vdW and 0.27 (30%) in RPBE. These are too few for a pass.", "A lower arrangement may exist. A fragment that is no step's reactant has seldom had such a start.", "Of 161 random states and tops on covered faces, a search twice as long from another seed found one lower by over 0.1 eV for 29 (18%), by 1.12 eV at most, and only a higher one for 25. It found one for 1 of the 2 that had none.", "In 14 random cases with no spin in the narrower cells, VASP's r²SCAN+rVV10 gave the saddles' heights over their two ends within 0.008 eV of this program's on average (1.0% of their mean size), and 0.04 eV at worst."], "outcome": "On the lowest proposed path DFT couldn't converge this step's saddle, so the barrier is only an estimate, which may be too high or too low. The top is no stationary point: DFT relaxed it with its reacting coordinates held where PET-MAD's path was highest, and with springs on any other bond within the adsorbate that was about to part. ", "top_above_the_reactants_eV": {"clean": {"rev-vdW-DF2": 2.32, "r²SCAN+rVV10": 2.44, "optB88-vdW": 2.31, "RPBE": 2.29}}, "in_rev-vdW-DF2": {"apart": {"Mo(CH2CHCH2)Cp(CO)2*": "O to 1 Mo", "O*": "O to 3 Mo"}, "at_the_top": {"bonds_to_the_slab_Å": {"Mo1–Mo(s)": [3.31], "C20–Mo(s)": [2.31, 2.5], "O21–Mo(s)": [2.06], "O24–Mo(s)": [2.1, 2.14, 2.19]}, "own_bonds_Å": {"Mo1–C2": 2.38, "Mo1–C5": 2.27, "C2–C5": 1.41, "Mo1–C7": 2.37, "C5–C7": 1.41, "Mo1–C10": 2.36, "Mo1–C12": 2.41, "C10–C12": 1.43, "Mo1–C14": 2.41, "C12–C14": 1.41, "Mo1–C16": 2.32, "C14–C16": 1.43, "Mo1–C18": 2.32, "C10–C18": 1.42, "C16–C18": 1.44, "Mo1–C20": 2.28, "C20–O21": 1.28, "Mo1–C22": 1.98, "C22–O23": 1.16, "C20–O24": 1.65}, "bader_charge_e": -0.89, "bader_charges_e": {"Mo1": 1.33, "C2": -0.16, "C5": -0.1, "C7": -0.14, "C10": -0.12, "C12": -0.11, "C14": -0.08, "C16": -0.15, "C18": -0.11, "C20": 0.5, "O21": -1.11, "C22": 0.78, "O23": -1.1, "O24": -0.99}, "work_function_eV": {"the_layer_alone": 5.27, "with_it": 4.39}, "moment_of_the_cell_μB": 0.61, "wavenumbers_cm-1": "306i 29 38 46 81 89 107 121 133 142 167 216 248 288 297 303 309 325 350 364 384 396 440 443 471 488 512 540 573 593 610 777 786 792 803 817 822 831 888 904 912 931 955 973 986 1003 1012 1044 1049 1115 1212 1219 1233 1242 1348 1362 1383 1402 1430 1448 1487 1924 3045 3060 3073 3103 3136 3139 3145 3156 3158 3175", "to_the_nearest_spectators_Å": ["H15–O(l) 2.55", "O21–O(l) 2.59", "H15–O(l) 2.78"], "structure_Å": "Mo1 0.00 0.00 2.96; C2 -2.27 0.67 3.15; H3 -2.88 0.22 2.37; H4 -2.43 1.75 3.28; C5 -1.85 -0.08 4.27; H6 -1.70 0.42 5.22; C7 -1.45 -1.43 4.15; H8 -1.07 -1.93 5.05; H9 -1.91 -2.08 3.40; C10 0.62 1.42 4.74; H11 0.07 1.48 5.67; C12 0.46 2.27 3.60; H13 -0.27 3.07 3.49; C14 1.43 1.92 2.64; H15 1.58 2.40 1.68; C16 2.16 0.80 3.15; H17 3.02 0.31 2.69; C18 1.68 0.52 4.47; H19 2.09 -0.23 5.15; C20 -1.12 -0.69 1.09; O21 -2.07 -1.52 1.29; C22 0.75 -1.81 3.17; O23 1.26 -2.80 3.51; O24 -1.66 0.51 0.10; Mo(s) 0.84 -1.42 0.08; Mo(s) -1.44 -2.82 -0.18; Mo(s) -1.40 -0.51 -1.75; Mo(s) -3.46 0.98 -0.87; Mo(s) -1.02 2.36 -0.89; O(l) 3.63 1.85 0.28; O(l) -4.15 -0.72 -0.01; O(l) 0.80 4.88 0.69"}}, "notes": ["Mo(CH2CHCH2)Cp(CO)2* is bound differently on the clean face (Mo to 6 Mo; C to 3 Mo (×3); H to 1 Mo (×3); C to 1 Mo (×6); C to 2 Mo; O to 1 Mo (×2)), so the two faces' values are of unlike states.", "Some of the clean face's values are from a cell of another width.", "The two faces' tops are bound in unlike ways, so their difference includes a change of path."], "doubts": ["Some of these results are doubtful; see the notes after them."], "notes_on_the_results": {"doubts": ["In rev-vdW-DF2 1 of 5 starts of Mo(CH2CHCH2)Cp(CO)2* didn't stay as they were. The lowest of those became Mo(CH2CHCH2)(CO)2* + (Cp)*, 2.06 eV above the given state, which may be short-lived.", "On PET-MAD 8 of 56 starts of Mo(CH2CHCH2)Cp(CO)2* broke up, so it may split where it reaches the slab, as most of those starts put it in a ready hole in the layer. Its state is only the lowest that stayed whole.", "Mo(CH2CHCH2)Cp(CO)2* on the clean face has a ring that lies on the slab, and holds its Mo by only one carbon, so it's well on the way to splitting.", "In rev-vdW-DF2 1 of 5 starts of Mo(CH2CHCH2)Cp(CO)2* on the clean face didn't stay as they were. The lowest of those became MoCp(CO)2* + CH2CHCH2*, 0.60 eV above the given state, which may be short-lived."]}, "run_times": ["a search for a fragment's layers with the learned potential PET-MAD (139 atoms): 3,742 s on 16 vCPUs (AMD EPYC).", "anneals by molecular dynamics, and relaxations with a learned potential, and not DFT (117 atoms): 138 s on one shared H100.", "relaxations with a learned potential, and not DFT (117 atoms): 1 s on one shared H100.", "rev-vdW-DF2 relaxation of a slab in our DFT code, 5 runs (117 atoms): 170 to 453 s each on 16 vCPUs (AMD EPYC, Intel Xeon).", "rev-vdW-DF2 single point on a slab in our DFT code, with a search for lower electronic states, 4 runs (117 to 141 atoms): 123 to 1,378 s each on 16 vCPUs (AMD EPYC, Intel Xeon).", "a search for a fragment's poses with the learned potential PET-MAD (122 atoms): 4,320 s on 16 vCPUs (Intel Xeon).", "a search for a step's saddles with the learned potential PET-MAD, 4 runs (123 to 141 atoms): 1,837 to 11,242 s each on 16 vCPUs (AMD EPYC, Intel Xeon).", "a search for a fragment's poses among spectators with the learned potential PET-MAD (140 atoms): 3,050 s on 16 vCPUs (Intel Xeon).", "rev-vdW-DF2 search for a saddle and its ends in our DFT code, with the learned potential PET-MAD choosing the steps, 2 runs (141 atoms): 14,045 to 17,079 s each on 16 vCPUs (Intel Xeon).", "r²SCAN+rVV10 single point on a slab in our DFT code, with a search for lower electronic states, 2 runs (117 to 141 atoms): 620 to 1,896 s each on 16 vCPUs (AMD EPYC, Intel Xeon).", "optB88-vdW single point on a slab in our DFT code, with a search for lower electronic states, 2 runs (117 to 141 atoms): 109 to 650 s each on 16 vCPUs (Intel Xeon).", "RPBE single point on a slab in our DFT code, with a search for lower electronic states, 2 runs (117 to 141 atoms): 69 to 551 s each on 16 vCPUs (AMD EPYC, Intel Xeon).", "rev-vdW-DF2 relaxation of a held top in our DFT code, with the learned potential PET-MAD choosing the steps (141 atoms): 1,121 s on 16 vCPUs (Intel Xeon).", "rev-vdW-DF2 force constants of an adsorbate by finite differences in our DFT code, 4 runs (141 atoms): 1,882 to 2,304 s each on 16 vCPUs (Intel Xeon)."]}